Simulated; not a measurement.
{"material": "Au(001) on MgAl₂O₄(001) (spinel structure)", "family": "metal films on oxides and halides", "design": {"metal": "Au(001)", "substrate": "MgAl2O4(001)"}, "interface": "Au(001) on MgAl₂O₄(001) (spinel structure)", "metal_structure": "fcc", "model": "A clean film on a clean face, at 0 K. It is strained to a common cell with at least six of its atoms to a layer, and never to a smaller one or a multiple of that, even where the two lattices match, so it usually meets the face at many different sites. The work of adhesion is the work to part them, or twice the metal's surface energy if that is less. The contact angle follows from it by the Young–Dupré equation.", "method": "r²SCAN+rVV10 with PAW at 450 eV, in the DFT code. The learned potential PET-MAD searched for the face's reconstruction and the film's placing, and DFT relaxed the lowest that it found, with the ceramic's lower half held and the film's outer layers rigid. There is no dipole correction. Each material's crystal and surface energy, and an insulator's band edges, were calculated once beforehand, and aren't among this design's timed runs.", "check_against_measurements": {"summary": "The work of adhesion was compared with published wetting, mostly read at second hand (Harding 1970, Ogino 1973, Li 1992, Gladkikh 2015, and others). Nearly all is of liquid drops, whose works were divided by 0.78, the median ratio of the liquids' measured tensions to the calculated surface energies. On 46 pairs, changes were 0.73 J/m² off, against 0.84 for predicting none, but changes of substrate alone were no better than predicting none, and Fe, Co and Ni on silica came out about 1 J/m² too low. So the least change is supported only for a change of metal. A single contact angle, fitted to all pairs, does better, at 0.60. Pairs that reacted in the laboratory were left out, though some are allowed here, such as Ti on MgO. The angle was not scored, and the height and the barrier are unchecked. Three pairs that were found later, on Y₂O₃ and BaTiO₃, were missed by 0.4 to 0.6 J/m², and leave those figures nearly as they are. Only 16 of the listed crystals were compared, so the rest are unchecked, as are films of Sb, Bi and compounds.", "properties": {"work of adhesion": {"bar": "missed, with an error in a change of 0.73 J/m² where at most 0.45 was allowed, and 73% of signs right where 80% were needed", "least_change_taken_as_resolved": "0.8 J/m²"}}, "failed": {"a work of adhesion's change between two substrates": "an error in a change of 0.68 J/m², against a bar of 0.45 and 0.60 for predicting no change"}}, "warnings": ["This face is polar, so half of its outermost plane was moved to the slab's other side. A real one may be compensated otherwise."], "work_of_adhesion_J_per_m2": 0.75, "work_to_part_J_per_m2": 0.75, "work_to_part_before_sides_relax_J_per_m2": 0.79, "work_to_part_by_PET_MAD_J_per_m2": 0.26, "given_back_as_sides_relax_J_per_m2": {"film": 0.0, "ceramic": 0.04}, "contact_angle_degrees": 118, "metal_surface_energy_J_per_m2": 1.39, "ceramic_surface_energy_mean_of_both_faces_J_per_m2": 1.57, "first_layer_above_highest_ceramic_atom_angstrom": 2.61, "first_layer_to_nearest_ceramic_atom": {"Au–Mg": {"least_angstrom": 3.33, "mean_angstrom": 3.5, "film_atoms": 8, "film_atoms_near_the_least": 6, "near_means_within_angstrom": 0.35}, "Au–O": {"least_angstrom": 2.61, "mean_angstrom": 2.73, "film_atoms": 8, "film_atoms_near_the_least": 8, "near_means_within_angstrom": 0.35}, "Au–Al": {"least_angstrom": 3.41, "mean_angstrom": 3.46, "film_atoms": 8, "film_atoms_near_the_least": 8, "near_means_within_angstrom": 0.35}}, "in_the_top_angstrom_of_a_cell_of_the_bare_face": "8 O, 3 Mg and 4 Al", "area_angstrom2": 65.1, "film_principal_strains": [-0.016, -0.016], "angle_as_laid_between_film_shortest_in_plane_bond_and_face_shortest_repeat_degrees": 45.0, "k_mesh": [3, 3, 1], "electron_barrier_with_HSE06_edges_eV": 3.35, "ceramic_HSE06_gap_on_its_mesh_eV": 7.25, "barrier_range_over_the_middle_atoms_eV": 0.5, "barrier_definition": "The bulk's HSE06 conduction edge, lined up on the electrostatic potential at the slab's middle atoms, less the slab's r²SCAN+rVV10 Fermi level. The range is the span of those atoms' line-ups. That span is between single sites of a thin, relaxed slab, and isn't the mean's error. In 173 test designs the innermost atoms alone moved the mean by at most about 0.25 eV.", "bulk_HSE06_and_r2SCAN_edges_seconds_on_16_CPUs": 7, "registry": "Every atom of the first layer ends atop one O of the ceramic, within 0.33 Å sideways.", "structure_relaxed_by_PET_MAD": {"cell_angstrom": [[5.706, 5.706, 0.0], [-5.706, 5.706, 0.0], [0.0, 0.0, 26.441]], "elements": ["Mg", "O", "O", "O", "O", "Al", "Al", "Al", "Al", "O", "O", "O", "O", "Mg", "Mg", "O", "O", "O", "O", "Al", "Al", "Al", "Al", "O", "O", "O", "O", "Mg", "Mg", "O", "O", "O", "O", "Al", "Al", "Al", "Al", "O", "O", "O", "O", "Mg", "Mg", "O", "O", "O", "O", "Al", "Al", "Al", "Al", "O", "O", "O", "O", "Mg", "Au", "Au", "Au", "Au", "Au", "Au", "Au", "Au", "Au", "Au", "Au", "Au", "Au", "Au", "Au", "Au", "Au", "Au", "Au", "Au", "Au", "Au", "Au", "Au", "Au", "Au", "Au", "Au", "Au", "Au", "Au", "Au"], "positions_angstrom": [[-1.418, 1.421, 5.718], [-0.004, 11.315, 5.502], [0.004, 5.427, 5.536], [-0.007, 8.838, 5.535], [0.0, 2.95, 5.5], [-1.391, 9.968, 5.802], [-1.378, 4.291, 5.783], [1.39, 4.299, 5.802], [1.378, 9.973, 5.784], [2.936, 5.534, 5.738], [-2.94, 5.535, 5.719], [2.767, 3.025, 5.738], [-2.769, 3.024, 5.719], [-0.001, 7.133, 6.464], [1.419, 1.432, 5.716], [1.6, 4.295, 7.634], [-4.114, 4.265, 7.608], [4.105, 4.264, 7.634], [-1.593, 4.294, 7.608], [-2.83, 8.56, 7.757], [2.826, 8.565, 7.715], [-2.826, 5.7, 7.714], [2.828, 5.705, 7.757], [-1.541, 7.128, 7.762], [4.064, 7.136, 7.731], [-4.065, 7.128, 7.731], [1.539, 7.137, 7.762], [-0.0, 9.986, 8.686], [-0.0, 4.28, 8.686], [-2.849, 8.344, 9.653], [2.85, 8.445, 9.609], [-2.848, 5.82, 9.609], [2.849, 5.922, 9.652], [-4.277, 7.114, 9.613], [1.424, 7.153, 9.654], [-1.423, 7.112, 9.654], [-1.427, 1.445, 9.613], [-0.019, 2.681, 9.748], [0.02, 8.396, 9.776], [-0.02, 5.869, 9.776], [0.021, 0.171, 9.749], [2.86, 5.723, 11.724], [-2.852, 4.279, 10.876], [-1.257, 7.209, 11.643], [-1.254, 1.353, 11.623], [1.258, 1.501, 11.623], [1.258, 7.058, 11.642], [-0.02, 5.671, 11.61], [0.03, 11.387, 11.59], [0.024, 8.595, 11.61], [-0.024, 2.878, 11.588], [1.317, 4.277, 11.844], [1.168, 9.99, 11.844], [-1.313, 9.989, 11.847], [-1.164, 4.274, 11.843], [2.849, 2.838, 11.722], [1.512, 15.585, 14.631], [1.517, 12.735, 14.631], [-1.339, 18.433, 14.635], [-1.354, 15.584, 14.601], [-1.343, 12.734, 14.634], [4.365, 15.581, 14.632], [-4.185, 15.59, 14.598], [1.52, 18.443, 14.631], [2.933, 17.019, 16.751], [2.932, 14.167, 16.75], [0.084, 19.876, 16.741], [0.077, 17.016, 16.742], [0.075, 14.17, 16.742], [0.083, 11.31, 16.741], [-2.774, 17.013, 16.738], [-2.775, 14.175, 16.738], [1.503, 15.601, 18.891], [1.503, 12.748, 18.891], [-1.35, 18.454, 18.891], [-1.35, 15.601, 18.891], [-1.35, 12.748, 18.891], [4.356, 15.601, 18.891], [-4.204, 15.601, 18.891], [1.503, 18.454, 18.891], [2.929, 17.028, 20.941], [2.929, 14.175, 20.941], [0.076, 19.881, 20.941], [0.076, 17.028, 20.941], [0.076, 14.175, 20.941], [0.076, 11.322, 20.941], [-2.777, 17.028, 20.941], [-2.777, 14.175, 20.941]]}, "structure_relaxed_by_DFT": {"cell_angstrom": [[5.706, 5.706, 0.0], [-5.706, 5.706, 0.0], [0.0, 0.0, 26.441]], "elements": ["Mg", "O", "O", "O", "O", "Al", "Al", "Al", "Al", "O", "O", "O", "O", "Mg", "Mg", "O", "O", "O", "O", "Al", "Al", "Al", "Al", "O", "O", "O", "O", "Mg", "Mg", "O", "O", "O", "O", "Al", "Al", "Al", "Al", "O", "O", "O", "O", "Mg", "Mg", "O", "O", "O", "O", "Al", "Al", "Al", "Al", "O", "O", "O", "O", "Mg", "Au", "Au", "Au", "Au", "Au", "Au", "Au", "Au", "Au", "Au", "Au", "Au", "Au", "Au", "Au", "Au", "Au", "Au", "Au", "Au", "Au", "Au", "Au", "Au", "Au", "Au", "Au", "Au", "Au", "Au", "Au", "Au"], "positions_angstrom": [[-1.418, 1.421, 5.718], [-0.004, 11.315, 5.502], [0.004, 5.427, 5.536], [-0.007, 8.838, 5.535], [0.0, 2.95, 5.5], [-1.391, 9.968, 5.802], [-1.378, 4.291, 5.783], [1.39, 4.299, 5.802], [1.378, 9.973, 5.784], [2.936, 5.534, 5.738], [-2.94, 5.535, 5.719], [2.767, 3.025, 5.738], [-2.769, 3.024, 5.719], [-0.001, 7.133, 6.464], [1.419, 1.432, 5.716], [1.6, 4.295, 7.634], [-4.114, 4.265, 7.608], [4.105, 4.264, 7.634], [-1.593, 4.294, 7.608], [-2.83, 8.56, 7.757], [2.826, 8.565, 7.715], [-2.826, 5.7, 7.714], [2.828, 5.705, 7.757], [-1.541, 7.128, 7.762], [4.064, 7.136, 7.731], [-4.065, 7.128, 7.731], [1.539, 7.137, 7.762], [0.0, 9.986, 8.686], [0.0, 4.28, 8.686], [-2.848, 8.343, 9.648], [2.849, 8.443, 9.604], [-2.848, 5.82, 9.604], [2.849, 5.92, 9.648], [-4.28, 7.113, 9.61], [1.422, 7.152, 9.652], [-1.422, 7.111, 9.651], [-1.425, 1.443, 9.61], [-0.019, 2.68, 9.744], [0.02, 8.395, 9.772], [-0.019, 5.868, 9.773], [0.021, 0.17, 9.745], [2.859, 5.722, 11.708], [-2.852, 4.278, 10.863], [-1.26, 7.204, 11.621], [-1.258, 1.354, 11.601], [1.261, 1.497, 11.602], [1.261, 7.06, 11.621], [-0.022, 5.674, 11.606], [0.03, 11.391, 11.585], [0.024, 8.589, 11.604], [-0.025, 2.872, 11.582], [1.317, 4.275, 11.816], [1.167, 9.989, 11.827], [-1.313, 9.986, 11.817], [-1.162, 4.272, 11.826], [2.85, 2.834, 11.706], [1.495, 15.611, 14.438], [1.491, 12.766, 14.44], [-1.36, 18.468, 14.443], [-1.372, 15.611, 14.423], [-1.361, 12.754, 14.442], [4.333, 15.609, 14.438], [-4.218, 15.613, 14.421], [1.494, 18.46, 14.446], [2.918, 17.04, 16.524], [2.917, 14.185, 16.522], [0.068, 19.897, 16.518], [0.059, 17.035, 16.519], [0.059, 14.19, 16.518], [0.069, 11.33, 16.518], [-2.79, 17.033, 16.508], [-2.789, 14.194, 16.509], [1.493, 15.609, 18.63], [1.493, 12.756, 18.63], [-1.36, 18.462, 18.63], [-1.36, 15.609, 18.63], [-1.36, 12.756, 18.63], [4.346, 15.609, 18.63], [-4.214, 15.609, 18.63], [1.493, 18.462, 18.63], [2.919, 17.036, 20.68], [2.919, 14.183, 20.68], [0.066, 19.889, 20.68], [0.066, 17.036, 20.68], [0.066, 14.183, 20.68], [0.066, 11.33, 20.68], [-2.787, 17.036, 20.68], [-2.787, 14.183, 20.68]]}, "run_times": ["search of a film's placings with PET-MAD (88 atoms): 59 s on 16 vCPUs (AMD EPYC).", "r²SCAN+rVV10 relaxation of a slab, 5 runs (32 to 88 atoms): 46 to 346 s each on 16 vCPUs (AMD EPYC, Intel Xeon).", "r²SCAN+rVV10 levels of a slab (88 atoms): 88 s on 16 vCPUs (Intel Xeon)."]}